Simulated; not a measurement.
{"formula": "RuSi2", "space_group": "Cmce", "property": "band gap", "method": {"name": "HSE06, without phonons or spin–orbit coupling, but for the values that name the coupling", "program": "dft", "known_error": "In our tests on 13 compounds of Ru, Rh or Os without moments, to which it gave under 2.3 eV, HSE06's gap was always wider than the measured one, by 0.35 eV on average."}, "notes": ["Coordinates of k are in the reciprocal axes of the conventional cell."], "values": {"band_gap_eV": 1.12, "gap_type": "indirect, but nearly direct", "valence_top_at": "zone-boundary point k = (1, 0, 0)", "conduction_bottom_at": "Γ", "least_direct_gap_eV": 1.14, "least_direct_gap_at": "zone-boundary point k = (1, 0, 0)", "band_gap_with_spin_orbit_eV": 1.13}, "structure": {"cell": {"a": 10.137, "b": 8.071, "c": 8.172}, "sites": [["Ru", "8d", 0.2148, 0, 0], ["Ru", "8f", 0, 0.1887, 0.1829], ["Si", "16g", 0.1269, 0.0508, 0.7248], ["Si", "16g", 0.1277, 0.2227, 0.4441]], "relaxed_in": "r²SCAN", "starting_structure": "a calculated one from the Materials Project"}, "ground_state": {"method": "r²SCAN", "program": "dft", "energy_above_hull_meV_per_atom": 0, "band_gap_eV": 0.78, "magnetic_order": "none"}, "notes_on_the_results": {"notes": ["The gap with spin–orbit coupling is HSE06's, plus the 0.01 eV that the coupling adds to the gap in r²SCAN on this structure."]}, "run_times": {"this_property": ["HSE06 single point with band energies (24 atoms, 64 k-points, bands at 4 k-points): 4.2 min on 16 vCPUs (AMD EPYC).", "r²SCAN+SOC single point with band energies (24 atoms, 48 k-points, with a search for the band edges): 7.6 min on 16 vCPUs (AMD EPYC).", "Together these used 3.2 vCPU-hours.", "Of these, the runs added for a study of the band edges with spin–orbit coupling used 2.0 vCPU-hours."]}}